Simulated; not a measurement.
{"formula": "Cu9V4O18Cl2", "space_group": "P-1", "property": "magnetic ordering temperature, exchange couplings and magnons", "method": {"name": "r²SCAN+U (U = 3 eV on Cu and 1 eV on V) fit to collinear orders' energies, with a classical Monte Carlo", "program": "The DFT code and UppASD 6.0.2", "known_error": "Our tests had too few crystals with such spins to give its error."}, "notes": ["The couplings are from the energies of collinear orders, with the relaxed crystal held. 22 runs were made, in cells of up to 66 atoms. The k-meshes have 12 to 36 points.", "In a ferrimagnet the Curie–Weiss temperature describes only the susceptibility far above the transition, and says little about the transition itself.", "Without a U, this fit gave KCuF₃ five times its measured temperature, so with spins on Cu its temperatures may be far too high.", "The Curie–Weiss temperature is much rougher than an ordering temperature, and can have the wrong sign where couplings compete.", "A coupling's neighbours are the number of such pairs that an atom of its first site has, on average.", "With the same couplings, quantum spins S would have mean-field and Curie–Weiss temperatures (S + 1)/S times as large as these classical ones.", "With a U the couplings and magnons may still be too strong. Classical spins order too low, which can hide that in the temperature.", "An element's sites are numbered as they come in the structure.", "The remaining notes are on the crystal's structure and ground state.", "In our tests on ten oxides and oxychlorides of divalent Cu, the gap in r²SCAN with a U missed measured ones by 0.4 eV on average, and was from 1.0 too narrow to 0.4 too wide.", "r²SCAN+U can choose the wrong magnetic order, or give one to a crystal that really has none."], "caution": "Some of these results are doubtful; see the notes after them.", "structure": {"cell": {"a": 6.442, "b": 8.29, "c": 9.195, "alpha": 105, "beta": 96.32, "gamma": 107.43}, "sites": [["Cu", "1a", 0, 0, 0], ["Cu", "1b", 0, 0, 0.5], ["Cu", "1d", 0.5, 0, 0], ["Cu", "2i", 0.1427, 0.7208, 0.0258], ["Cu", "2i", 0.1708, 0.8317, 0.687], ["Cu", "2i", 0.4143, 0.5423, 0.6405], ["V", "2i", 0.1113, 0.5852, 0.3502], ["V", "2i", 0.3239, 0.2531, 0.8505], ["O", "2i", 0.0891, 0.782, 0.4616], ["O", "2i", 0.1106, 0.5854, 0.1697], ["O", "2i", 0.1285, 0.2343, 0.9648], ["O", "2i", 0.1332, 0.586, 0.6567], ["O", "2i", 0.1916, 0.8866, 0.9039], ["O", "2i", 0.2118, 0.0716, 0.683], ["O", "2i", 0.3427, 0.5391, 0.4193], ["O", "2i", 0.3909, 0.4411, 0.8071], ["O", "2i", 0.4543, 0.7759, 0.0519], ["Cl", "2i", 0.352, 0.1304, 0.2752]], "relaxed_in": "r²SCAN+U (U = 3 eV on Cu and 1 eV on V)", "starting_structure": "a measured one from the Crystallography Open Database"}, "values": {"curie_temperature_K": 22, "mean_field_temperature_K": 87, "curie_weiss_temperature_K": -43, "model_keeps_the_order": true, "magnon_bandwidth_meV": 60, "spin_wave_stiffness_meV_Å2": 57, "exchange_stiffness_pJ_per_m": 0.15, "mean_spins_with_what_they_induce_μB": {"Cu1": 1.0, "Cu2": 1.0, "Cu3": 1.0, "Cu4": 1.0, "Cu5": 1.0, "Cu6": 1.0}, "chief_couplings": [{"pair": "Cu1–Cu4", "distance_Å": 2.79, "neighbours": 2, "spins": "parallel", "J_meV": 2.4}, {"pair": "Cu2–Cu5", "distance_Å": 2.8, "neighbours": 2, "spins": "parallel", "J_meV": 2.6}, {"pair": "Cu3–Cu4", "distance_Å": 2.82, "neighbours": 2, "spins": "parallel", "J_meV": 3.3}, {"pair": "Cu3–Cu5", "distance_Å": 3.09, "neighbours": 2, "spins": "opposed", "J_meV": -1.4}, {"pair": "Cu5–Cu6", "distance_Å": 3.2, "neighbours": 1, "spins": "opposed", "J_meV": -4.4}, {"pair": "Cu5–Cu6", "distance_Å": 4.31, "neighbours": 1, "spins": "opposed", "J_meV": -1.7}, {"pair": "Cu1–Cu3", "distance_Å": 3.22, "neighbours": 2, "spins": "parallel", "J_meV": -1.1}, {"pair": "Cu1–Cu5", "distance_Å": 3.31, "neighbours": 2, "spins": "opposed", "J_meV": -9.3}, {"pair": "Cu4–Cu5", "distance_Å": 3.48, "neighbours": 1, "spins": "opposed", "J_meV": -13.8}, {"pair": "Cu3–Cu6", "distance_Å": 4.18, "neighbours": 2, "spins": "parallel", "J_meV": -0.7}, {"pair": "Cu4–Cu6", "distance_Å": 4.24, "neighbours": 1, "spins": "parallel", "J_meV": 0.5}, {"pair": "Cu2–Cu6", "distance_Å": 4.25, "neighbours": 2, "spins": "opposed", "J_meV": -1.4}]}, "ground_state": {"method": "r²SCAN+U", "program": "dft", "energy_above_hull_meV_per_atom": 0, "magnetic_order": "ferrimagnetic"}, "notes_on_the_results": {"notes": ["They are fitted to E = −Σ J e·e over pairs of unit vectors, so a positive J favours parallel spins. There are 16 couplings, out to 5.4 Å, which take in those of longer bonds. Of the couplings, 4 are too small to tell from none, and taken as none. The fit has no separate term for 14 bonds within that reach, the shortest at 4.60 Å, so their couplings are either missing or taken in by others. The fit misses the energies by 0.24 meV per spin, where those energies span 15 meV per spin. So large a misfit could hide weak couplings that matter, so the results are rough.", "All of one atom's couplings add up to: Cu1 +21.4, Cu2 +7.95, Cu3 +5.81, Cu4 +20.0, Cu5 +33.2, Cu6 +7.35 meV. In such a sum each counts as positive where it favours this order. In the model, parallel spins lie 14 meV per spin above this order, with the structure held.", "In the model this order is stable against every small turn, so no spiral, canting or other order lies lower.", "The magnons are from linear spin-wave theory without anisotropy. Their stiffness is the geometric mean of three principal values that run from 19 to 150 meV Å²."]}, "run_times": {"this_property": ["r²SCAN+U single point, 22 runs (spin-polarised): from 24 s (33 atoms, 36 k-points) to 62 s (66 atoms, 18 k-points) on 16 vCPUs (AMD EPYC), summing to 14 min.", "UppASD, classical Heisenberg Monte Carlo temperature scan with the model's ground state and spin waves (9 spins and 24 couplings per cell, supercells of some thousands of spins): 21 s on 16 vCPUs (AMD EPYC).", "Together these used 3.9 vCPU-hours."]}}